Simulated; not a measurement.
{"formula": "Pd7Ge", "space_group": "Fm-3m", "property": "electric field gradients and quadrupole couplings", "method": {"name": "r²SCAN", "program": "our DFT code", "known_error": "In our tests on 74 crystals, 83 quadrupole couplings of various elements lay typically 10% from the measured ones, and within 25% four times in five, though small ones can be far off."}, "notes": ["The gradients are for atoms at rest. Vzz is the tensor's principal value of largest size. A coupling is the size of eQVzz/h, for the isotope's tabulated quadrupole moment Q (Stone, IAEA, INDC(NDS)-0833, 2021). A site's number counts its element's sites in the structure's order."], "caution": "Some of these results are doubtful; see the notes after them.", "values": {"sites": {"Pd1": {"Vzz_1e21_V_per_m2": 0.0}, "Pd2": {"Vzz_1e21_V_per_m2": 4.54, "asymmetry": 0.1, "Vzz_axis": "along ⟨110⟩ (towards a neighbouring Ge)", "isotope": "105Pd", "quadrupole_coupling_size_MHz": 72.5, "highest_NQR_line_MHz": 21.7}, "Ge": {"Vzz_1e21_V_per_m2": 0.0}}}, "structure": {"cell": {"a": 7.801}, "sites": [["Pd", "4a", 0, 0, 0], ["Pd", "24d", 0, 0.25, 0.25], ["Ge", "4b", 0.5, 0.5, 0.5]], "relaxed_in": "r²SCAN", "starting_structure": "a calculated one from the Alexandria database"}, "ground_state": {"method": "r²SCAN", "program": "our DFT code", "energy_above_hull_meV_per_atom": 48, "magnetic_order": "none"}, "notes_on_the_results": {"notes": ["By Löwdin's projections, Pd2's d orbitals hold 9.31 electrons, and dxy + dx²−y² − (dxz + dyz)/2 − dz² is +0.05, with z along the axis of Vzz. These counts move charge from anions to cations, so they compare only between sites with like neighbours, and to about 0.03 electron. A positive imbalance makes Vzz more positive, but uneven p orbitals, which aren't counted, often outweigh it.", "The gradient at Pd2 is what is left of large parts that cancel. In our repeats of gradients over 0.3 × 10²¹ V/m² that passed our other checks, our DFT code's and VASP's sizes differed by over a quarter at 3 of 36 sites of Pd and 12 of 55 of Pt."]}, "run_times": {"this_property": ["Our DFT code, r²SCAN single point with electric field gradients, 2 runs (8 atoms): 12 s (12×12×12 k-mesh) and 18 s (15×15×15 k-mesh) on 4 vCPUs (AMD EPYC).", "Our DFT code, r²SCAN single point (8 atoms, 9×9×9 k-mesh): 9 s on 4 vCPUs (AMD EPYC).", "Together these used 2.6 vCPU-minutes."]}}